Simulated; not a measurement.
{"formula": "MgZn2S3", "space_group": "Cmc2_1", "property": "electric field gradients and quadrupole couplings", "method": {"name": "r²SCAN", "program": "dft", "known_error": "In our tests on 74 crystals, 83 quadrupole couplings of various elements lay typically 10% from the measured ones, and within 25% four times in five, though small ones can be far off."}, "notes": ["The gradients are for atoms at rest. Vzz is the tensor's principal value of largest size. A coupling is the size of eQVzz/h, for the isotope's tabulated quadrupole moment Q (Stone, IAEA, INDC(NDS)-0833, 2021). A site's number counts its element's sites in the structure's order.", "The remaining notes are on the crystal's structure and ground state.", "The gap in r²SCAN is typically 20 to 30% too narrow, by our tests."], "caution": "Some of these results are doubtful; see the notes after them.", "structure": {"cell": {"a": 11.644, "b": 6.723, "c": 6.317}, "sites": [["Mg", "4a", 0, 0.1704, 0], ["Zn", "8b", 0.1686, 0.3349, 0.4986], ["S", "4a", 0, 0.1779, 0.6125], ["S", "8b", 0.1726, 0.3394, 0.1278]], "relaxed_in": "r²SCAN", "starting_structure": "a calculated one from the Alexandria database"}, "values": {"sites": {"Mg": {"Vzz_1e21_V_per_m2": 0.121, "asymmetry": 0.09, "isotope": "25Mg", "quadrupole_coupling_size_MHz": 0.58, "highest_NQR_line_MHz": 0.174}, "Zn": {"Vzz_1e21_V_per_m2": 0.092, "asymmetry": 0.38, "Vzz_axis": "at 81° to its shortest bond (to S)", "isotope": "67Zn", "quadrupole_coupling_size_MHz": 0.273, "highest_NQR_line_MHz": 0.08}, "S1": {"Vzz_1e21_V_per_m2": 3.52, "asymmetry": 0.94, "isotope": "33S", "quadrupole_coupling_size_MHz": 5.91, "highest_NQR_line_MHz": 3.36}, "S2": {"Vzz_1e21_V_per_m2": -3.7, "asymmetry": 0.06, "isotope": "33S", "quadrupole_coupling_size_MHz": 6.2, "highest_NQR_line_MHz": 3.1}}}, "ground_state": {"method": "r²SCAN", "program": "dft", "energy_above_hull_meV_per_atom": 17, "magnetic_order": "none"}, "notes_on_the_results": {"notes": ["Where the asymmetry is near 1, Vzz's sign and axis say little."]}, "run_times": {"this_property": ["r²SCAN single point with electric field gradients (12 atoms, 144 k-points): 15 s on 4 vCPUs (AMD EPYC)."]}}